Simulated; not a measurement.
{"material": "amorphous SiO₂/largely crystalline HfO₂ with an oxide layer of 50% Ag and 50% Ge", "family": "dipole layers between amorphous silica and largely crystalline hafnia", "design": {"dopant": "Ag", "codopant": "Ge", "share": 50}, "added_cations_1e14_per_cm2": {"Ag": 3.63, "Ge": 3.63}, "method": "Learned potentials made this structure. NEP89 quenched the two films, and PET-MAD relaxed them, and then, with every mass set to 25 u, melted the middle of the stack at 5000 K, held it at 3200 K for 4.5 ps, cooled it to 1400 K in 9 ps and then to 100 K, and relaxed it. r²SCAN at 500 eV (PAW, Γ point, dipole correction) then relaxed it for up to 12 steps, towards 0.12 eV/Å. Atoms tagged 0 stayed where the potentials put them, and those tagged 2 moved as one body. The undoped stacks' and crystalline oxides' values were calculated beforehand in the DFT code, with the same PAW files. A threshold shift is the vacuum step of a blank, which is the same stack with a layer of HfO₂, less this stack's.", "check_against_measurements": "This method missed its check: for six elements, differences between mean shifts were 0.32 V off, where 0.25 was allowed and predicting no change gives 0.44. That supports a large change's direction, and not its size. The other quantities are unchecked. No measured shift was compared for Ag. No measured shift was compared for Ge.", "limits": "There is no silicon channel, gate metal or fixed charge, and the layer was put at the interface by hand. The potentials have no explicit long-range electrostatics. PET-MAD's energies favour large dipoles more than r²SCAN's do, so it probably exaggerates differences between layers. The slab's free faces can set its gap. The melt's height is fixed by an assumed volume for each oxide, which the added thickness mostly repeats.", "note": "This is one small glass. Its step scatters from glass to glass by 0.6 to 1.2 V, depending on the layer, so only the mean of many is a prediction. A state's shares are as the DFT code divides it among the atoms, and another division would give other shares.", "zero_of_the_shifts": "The blank only adds HfO₂ to HfO₂, which should shift nothing, yet its vacuum step lies 0.26 ± 0.05 V from that of the stack with no layer, for an unknown cause. So the zero of these shifts is unsure by about that much, and those from the blank were mostly more negative than the measured ones.", "threshold_shift_of_all_cells_V": {"mean": -0.768, "standard_error": 0.079, "cells": 123, "mean_from_the_stack_with_no_layer": -0.512}, "r2SCAN": {"vacuum_step_hafnia_less_silica_eV": -0.883, "slab_gap_eV": 2.819, "highest_filled_state_shares": {"Si": 0.0, "O": 0.49, "Hf": 0.02, "Ag": 0.48, "Ge": 0.01}, "lowest_empty_state_shares": {"Si": 0.02, "O": 0.48, "Hf": 0.09, "Ag": 0.37, "Ge": 0.04}, "threshold_shift_V": -1.139, "largest_force_left_eV_per_angstrom": 0.581, "dopants": {"Ag": {"effective_coordination_number": 4.19, "oxygen_bond_angstrom": 2.465, "share_of_its_oxygens_on_Si": 0.27, "share_of_its_oxygens_on_Hf": 0.8}, "Ge": {"effective_coordination_number": 3.94, "oxygen_bond_angstrom": 1.751, "share_of_its_oxygens_on_Si": 0.31, "share_of_its_oxygens_on_Hf": 0.62}}, "Si_O_Si_bridges": 42, "oxygens_on_one_Si": 12, "O_O_bonds": 0}, "structure_from_the_learned_potentials": {"cell_angstrom": [10.5, 10.5, 29.0], "elements": "Si O Si O Si O Si Si O O O Si O Si O O O Si O O O O Si O Si O O O O Si O O O O O O Si Si Si Si Si O O O O O Si O O O O O O O O O Si O O O Si Si O O O Si O Si O O Si Si O O Hf Hf O O Hf O Hf O O O O Hf Hf O Hf O Hf O O Hf O O O O O Hf O Hf O O O O Hf O O O O Hf O O Hf O O Hf Hf O O Hf O Hf Hf O Hf O O O Hf O O O Hf O O O O O O Hf Hf O O Ag O O Ge O Ge O Ag O Ge O Ge O Ag Ag O O", "tags": "010100001111110111111101100110010010111010000111100000100001010011010010121221122121122112221112211121211111221211112211122212121221221222121222111111111111111111", "positions_angstrom": [[3.743, 9.258, 7.366], [0.636, 4.811, 14.31], [0.996, 9.025, 6.525], [4.459, 1.571, 11.14], [5.669, 6.847, 7.532], [3.729, 0.395, 7.58], [1.188, 6.043, 6.205], [9.689, 3.949, 5.974], [8.48, 9.59, 12.869], [2.078, 8.126, 12.442], [9.386, 4.207, 12.392], [8.746, 1.281, 9.414], [1.093, 7.464, 10.174], [1.585, 4.088, 10.982], [6.398, 7.084, 8.958], [8.63, 5.76, 14.326], [7.035, 3.105, 12.062], [0.334, 4.824, 18.968], [0.351, 4.543, 9.999], [9.102, 0.122, 10.519], [5.709, 5.132, 12.944], [1.329, 3.103, 12.28], [3.985, 4.706, 6.327], [9.136, 1.623, 12.685], [4.722, 0.581, 12.411], [5.349, 4.508, 5.401], [6.988, 3.467, 7.235], [8.864, 2.66, 10.267], [3.23, 10.41, 12.719], [10.188, 5.199, 8.64], [9.614, 4.097, 7.601], [0.478, 10.277, 12.573], [8.946, 6.193, 8.924], [3.477, 3.138, 6.565], [2.14, 5.516, 11.611], [4.702, 2.614, 8.647], [6.226, 4.447, 11.606], [9.874, 5.356, 13.398], [4.193, 2.825, 10.157], [4.295, 1.884, 7.262], [8.621, 2.907, 11.85], [2.595, 9.152, 6.217], [4.532, 5.652, 7.577], [8.241, 4.316, 5.269], [0.747, 9.041, 8.136], [2.633, 3.269, 10.076], [1.285, 6.893, 11.676], [7.808, 7.903, 10.894], [10.414, 6.612, 12.498], [8.18, 1.117, 6.23], [0.695, 7.567, 5.858], [9.844, 1.242, 8.24], [0.072, 10.287, 6.037], [0.232, 5.026, 5.388], [1.86, 9.926, 10.464], [2.716, 5.594, 5.802], [6.854, 4.629, 6.083], [5.634, 1.477, 6.45], [7.288, 1.22, 8.641], [4.974, 4.121, 10.683], [9.772, 1.103, 6.588], [9.45, 0.132, 12.13], [5.046, 8.304, 7.03], [3.22, 8.6, 8.759], [7.28, 5.349, 10.771], [7.655, 6.64, 9.872], [6.85, 6.189, 6.593], [1.723, 8.739, 9.37], [0.929, 5.877, 7.816], [10.278, 2.436, 5.79], [1.92, 9.754, 12.069], [7.044, 1.832, 7.145], [8.825, 7.486, 17.422], [3.038, 3.119, 21.719], [4.978, 0.772, 18.191], [1.789, 6.611, 23.305], [5.892, 4.866, 23.729], [3.321, 3.427, 14.325], [1.462, 0.208, 19.716], [0.643, 4.862, 23.731], [1.79, 3.113, 23.305], [4.373, 1.818, 19.869], [8.287, 3.113, 21.719], [9.094, 1.785, 16.4], [5.768, 9.915, 11.913], [9.701, 8.361, 22.201], [7.039, 3.114, 23.306], [5.196, 9.308, 17.581], [3.291, 3.443, 19.328], [0.645, 8.362, 23.725], [4.452, 8.365, 22.201], [5.566, 10.115, 21.915], [7.111, 5.381, 18.994], [5.54, 6.529, 19.685], [4.021, 4.025, 17.481], [0.645, 1.364, 23.728], [8.286, 6.617, 21.718], [1.766, 4.661, 19.607], [6.752, 0.907, 19.305], [6.678, 5.961, 14.434], [3.086, 4.867, 23.677], [8.307, 10.312, 19.683], [0.315, 6.61, 21.915], [4.416, 6.611, 18.014], [3.214, 10.372, 18.749], [1.872, 8.06, 16.954], [0.505, 1.957, 17.109], [0.152, 6.38, 18.502], [0.317, 3.114, 21.915], [3.036, 10.113, 21.717], [9.593, 4.852, 20.053], [9.702, 4.862, 22.202], [9.489, 8.501, 19.938], [7.002, 7.985, 19.216], [4.774, 2.493, 15.338], [1.753, 2.047, 18.807], [8.336, 1.367, 23.677], [1.788, 10.112, 23.302], [0.19, 8.407, 17.93], [4.597, 4.811, 20.138], [7.316, 9.697, 15.515], [9.702, 1.364, 22.201], [5.894, 1.364, 23.73], [7.038, 6.614, 23.304], [8.666, 6.643, 19.356], [3.087, 8.364, 23.676], [7.005, 8.401, 17.072], [3.086, 1.366, 23.67], [8.397, 9.995, 17.703], [8.333, 4.865, 23.674], [4.452, 4.865, 22.202], [1.549, 8.679, 19.448], [8.337, 8.364, 23.677], [8.286, 10.115, 21.72], [3.358, 8.433, 18.358], [5.566, 3.114, 21.916], [3.037, 6.614, 21.718], [5.895, 8.367, 23.728], [9.858, 1.003, 20.046], [0.313, 10.113, 21.915], [4.385, 8.152, 20.094], [4.454, 1.364, 22.199], [7.04, 10.114, 23.306], [5.566, 6.616, 21.914], [5.178, 1.318, 13.767], [7.825, 3.822, 17.214], [3.837, 6.105, 15.298], [6.375, 1.592, 16.647], [7.072, 8.773, 12.254], [1.092, 2.206, 15.25], [1.638, 3.315, 14.027], [10.457, 3.807, 17.745], [4.007, 7.451, 13.561], [0.518, 10.481, 17.846], [7.823, 0.618, 16.386], [5.908, 4.314, 15.679], [4.695, 5.454, 16.63], [6.292, 6.73, 16.255], [6.978, 3.145, 19.766], [1.586, 6.304, 15.7], [6.428, 7.703, 13.454], [3.84, 1.483, 16.686]]}, "structure_after_r2SCAN": {"cell_angstrom": [10.5, 10.5, 29.0], "elements": "Si O Si O Si O Si Si O O O Si O Si O O O Si O O O O Si O Si O O O O Si O O O O O O Si Si Si Si Si O O O O O Si O O O O O O O O O Si O O O Si Si O O O Si O Si O O Si Si O O Hf Hf O O Hf O Hf O O O O Hf Hf O Hf O Hf O O Hf O O O O O Hf O Hf O O O O Hf O O O O Hf O O Hf O O Hf Hf O O Hf O Hf Hf O Hf O O O Hf O O O Hf O O O O O O Hf Hf O O Ag O O Ge O Ge O Ag O Ge O Ge O Ag Ag O O", "tags": "010100001111110111111101100110010010111010000111100000100001010011010010121221122121122112221112211121211111221211112211122212121221221222121222111111111111111111", "positions_angstrom": [[3.743, 9.258, 7.366], [0.452, 5.096, 14.242], [0.996, 9.025, 6.525], [4.298, 1.668, 11.037], [5.669, 6.847, 7.532], [3.729, 0.395, 7.58], [1.188, 6.043, 6.205], [9.689, 3.949, 5.974], [8.477, 9.548, 12.779], [1.924, 8.217, 12.486], [9.18, 4.245, 12.481], [8.752, 1.309, 9.412], [1.103, 7.499, 10.152], [1.56, 4.214, 10.944], [6.398, 7.084, 8.958], [8.442, 6.082, 14.211], [6.987, 3.018, 11.775], [0.036, 5.654, 18.622], [0.294, 4.602, 10.012], [9.082, 0.151, 10.517], [5.866, 4.814, 13.135], [1.205, 3.24, 12.208], [3.985, 4.706, 6.327], [9.05, 1.637, 12.681], [4.701, 0.752, 12.288], [5.349, 4.508, 5.401], [6.988, 3.467, 7.235], [8.971, 2.685, 10.245], [3.283, 10.42, 12.658], [10.188, 5.199, 8.64], [9.614, 4.097, 7.601], [0.485, 10.413, 12.561], [8.946, 6.193, 8.924], [3.477, 3.138, 6.565], [2.083, 5.612, 11.625], [4.702, 2.614, 8.647], [6.242, 4.446, 11.611], [9.663, 5.536, 13.316], [4.153, 2.966, 10.112], [4.295, 1.884, 7.262], [8.595, 2.917, 11.809], [2.595, 9.152, 6.217], [4.532, 5.652, 7.577], [8.241, 4.316, 5.269], [0.747, 9.041, 8.136], [2.615, 3.451, 10.003], [1.223, 6.983, 11.682], [7.902, 8.081, 10.673], [10.246, 6.672, 12.299], [8.18, 1.117, 6.23], [0.695, 7.567, 5.858], [9.844, 1.242, 8.24], [0.072, 10.287, 6.037], [0.232, 5.026, 5.388], [1.86, 9.971, 10.45], [2.716, 5.594, 5.802], [6.854, 4.629, 6.083], [5.634, 1.477, 6.45], [7.288, 1.22, 8.641], [4.942, 4.242, 10.695], [9.772, 1.103, 6.588], [9.437, 0.164, 12.128], [5.046, 8.304, 7.03], [3.22, 8.6, 8.759], [7.236, 5.515, 10.893], [7.675, 6.698, 9.86], [6.85, 6.189, 6.593], [1.728, 8.766, 9.374], [0.929, 5.877, 7.816], [10.278, 2.436, 5.79], [1.893, 9.796, 12.06], [7.044, 1.832, 7.145], [8.638, 8.398, 17.002], [2.751, 4.018, 21.276], [4.762, 1.68, 17.823], [1.502, 7.51, 22.862], [5.606, 5.765, 23.286], [3.218, 4.054, 13.992], [1.248, 0.96, 19.38], [0.356, 5.761, 23.288], [1.503, 4.013, 22.862], [4.098, 2.697, 19.488], [8.001, 4.012, 21.276], [9.016, 2.595, 15.851], [5.856, 10.212, 11.789], [9.414, 9.26, 21.758], [6.753, 4.013, 22.862], [4.958, 10.232, 17.046], [2.878, 4.295, 19.045], [0.358, 9.261, 23.282], [4.165, 9.265, 21.758], [5.28, 11.014, 21.472], [6.864, 6.301, 18.52], [5.306, 7.388, 19.238], [2.974, 5.116, 17.199], [0.358, 2.263, 23.285], [8.0, 7.516, 21.275], [1.345, 5.457, 19.477], [6.507, 1.8, 18.916], [6.486, 6.415, 14.23], [2.799, 5.766, 23.234], [8.052, 11.163, 19.232], [0.028, 7.509, 21.472], [4.299, 7.501, 17.485], [2.986, 11.245, 18.297], [1.698, 8.873, 16.476], [0.278, 2.706, 16.842], [-0.066, 7.186, 18.068], [0.031, 4.013, 21.472], [2.749, 11.012, 21.274], [9.238, 5.746, 19.623], [9.415, 5.761, 21.759], [9.29, 9.384, 19.515], [6.775, 8.904, 18.776], [4.833, 3.228, 14.812], [1.462, 2.822, 18.561], [8.05, 2.266, 23.234], [1.502, 11.011, 22.859], [0.036, 9.201, 17.498], [4.301, 5.703, 19.669], [7.178, 10.545, 15.002], [9.416, 2.263, 21.758], [5.607, 2.263, 23.287], [6.751, 7.514, 22.861], [8.418, 7.557, 18.91], [2.8, 9.263, 23.232], [6.803, 9.293, 16.613], [2.799, 2.265, 23.227], [8.141, 10.924, 17.248], [8.047, 5.764, 23.23], [4.165, 5.764, 21.759], [1.393, 9.46, 19.01], [8.05, 9.264, 23.234], [7.999, 11.014, 21.276], [3.186, 9.322, 17.878], [5.279, 4.013, 21.473], [2.75, 7.513, 21.275], [5.608, 9.266, 23.285], [9.582, 1.863, 19.603], [0.026, 11.012, 21.472], [4.163, 9.031, 19.621], [4.167, 2.263, 21.756], [6.753, 11.013, 22.863], [5.279, 7.515, 21.471], [5.02, 1.626, 13.582], [7.775, 4.649, 16.852], [3.514, 6.905, 14.837], [6.333, 2.481, 16.179], [7.054, 8.919, 11.985], [1.172, 2.585, 15.121], [1.559, 3.712, 13.883], [10.223, 4.604, 17.41], [4.046, 9.122, 14.587], [0.278, 11.258, 17.505], [7.713, 1.466, 15.848], [5.435, 5.169, 15.713], [4.027, 6.145, 16.293], [6.208, 7.778, 15.58], [6.674, 4.063, 19.312], [1.219, 6.925, 15.434], [6.182, 7.73, 12.847], [3.836, 2.692, 16.41]]}, "run_times": ["melt and quench of 2 cells with the learned potential PET-MAD, 64 runs (162 atoms): 2,078 to 6,622 s each on 4 vCPUs (AMD EPYC, Intel Xeon).", "r²SCAN relaxation, 127 runs (162 atoms): 109 to 910 s each on 16 vCPUs (AMD EPYC, Intel Xeon).", "HSE06 single point, 3 runs (162 atoms): 580 to 706 s each on 16 vCPUs (AMD EPYC)."]}